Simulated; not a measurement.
{"formula": "C5H4BrNO3", "space_group": "Pna2_1", "property": "spin–orbit splittings at the band edges", "method": {"name": "r²SCAN with spin–orbit coupling", "program": "dft", "known_error": "In our tests on 11 semiconductors with no atom heavier than tellurium, r²SCAN's split-off energies were typically 5% under the measured ones (in Carrier and Wei, arXiv:cond-mat/0403409), while its gaps are usually too narrow, and its spin splittings have had only one test against measurement (Sakano et al., arXiv:1205.3005)."}, "notes": ["The bands, and so the gap, were made self-consistent with spin–orbit coupling, with no atom moved.", "Coordinates of k are in the reciprocal axes of the conventional cell.", "The remaining notes are on the crystal's structure and ground state.", "In a crystal of molecules, the gap in r²SCAN+rVV10 was typically 35 to 45% narrower than by G₀W₀ in our tests."], "values": {"r²SCAN_gap_without_the_coupling_eV": 2.53, "r²SCAN_gap_with_the_coupling_eV": 2.52, "valence_top_at": "near k = (0, 0.12, 0.46)", "conduction_bottom_at": "zone-boundary point k = (0, 0.5, 0.5)", "valence_spin_splitting_meV": 2, "conduction_spin_splitting_meV": 0}, "structure": {"cell": {"a": 7.2, "b": 15.664, "c": 5.498}, "sites": [["C", "4a", 0.0734, 0.2012, 0], ["C", "4a", 0.1577, 0.2167, 0.2185], ["C", "4a", 0.166, 0.0778, 0.1269], ["C", "4a", 0.1871, 0.9853, 0.106], ["C", "4a", 0.2181, 0.136, 0.3009], ["H", "4a", 0.0555, 0.9521, 0.0846], ["H", "4a", 0.1738, 0.2779, 0.3056], ["H", "4a", 0.2072, 0.6225, 0.9667], ["H", "4a", 0.235, 0.4588, 0.7573], ["O", "4a", 0.0032, 0.3335, 0.8651], ["O", "4a", 0.0749, 0.1175, 0.9426], ["O", "4a", 0.0974, 0.7766, 0.1599], ["N", "4a", -0.0116, 0.2559, 0.831], ["Br", "4a", 0.1733, 0.4543, 0.3083]], "relaxed_in": "r²SCAN+rVV10", "starting_structure": "a measured one from the Crystallography Open Database"}, "ground_state": {"method": "r²SCAN+rVV10", "program": "dft", "energy_above_hull_meV_per_atom": 546, "magnetic_order": "none"}, "notes_on_the_results": {"notes": ["Without the coupling, neither edge is a threefold level that lies clear of the other bands, so no split-off energy is given.", "Spins at the valence edge: the band's two branches lie 2.4 meV apart. The edge lies 0.069 Å⁻¹ from the zone-boundary point k = (0, 0, 0.5), where time reversal makes them meet, and 3.7 meV higher than the band there. That is more than the splitting, so the edge has been moved by something else, and no linear coefficient describes it.", "Spins at the conduction edge: the band's two branches lie within 1 meV of each other. At the zone-boundary point k = (0, 0.5, 0.5) the level is fourfold, or nearly, so no one linear coefficient describes it.", "The remaining notes are on the crystal's structure and ground state.", "Its volume ends 8% smaller than in the measured structure from which it began. The calculation leaves out thermal and zero-point expansion."]}, "run_times": {"this_property": ["r²SCAN single point (56 atoms, 18 k-points): 38 s on 4 vCPUs (Intel Xeon).", "r²SCAN single point (56 atoms, 64 k-points): 26 s on 16 vCPUs (Intel Xeon).", "r²SCAN single point with band energies, 4 runs (56 atoms, 18 k-points): from 20 s (bands at 15 k-points) to 44 s (bands at 27 k-points) on 16 vCPUs, summing to 2.0 min.", "r²SCAN+SOC single point with band energies (56 atoms, 18 k-points, with a search for the band edges over many further k-points): 1.9 min on 16 vCPUs (AMD EPYC).", "Together these used 73 vCPU-minutes."]}}